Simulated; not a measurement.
{"formula": "AuZn", "space_group": "Pm-3m", "property": "electron–phonon coupling and superconductivity", "method": {"name": "Harmonic phonons and their coupling to the electrons by linear response in r²SCAN, without spin–orbit coupling, and then the isotropic Eliashberg equations, with an assumed μ* of 0.13, the conventional value (arXiv:cond-mat/9604124), which we take at the phonons' root mean square energy", "program": "dft", "known_error": "In our tests on 39 superconductors it gave 0.3 to 5.5 times the measured transition temperature, and typically 1.3 times, on 20 its λ was typically 1.5 times the value inferred from experiment, and a few metals that hardly superconduct, or don't, got transitions of up to 12 K."}, "notes": ["The mesh of phonons stands for a supercell 16 Å wide. The electrons' smearing of 0.4 eV, with which the phonons were calculated, can hide a weak charge-density wave. For the sums over the Fermi surface, the phonons and their coupling were interpolated onto a much denser mesh.", "Spin–orbit coupling is left out, which may matter with Au.", "Our own script gets the gap at 0 K, which is Δ and not 2Δ, from the isotropic transition by Mitrović's fit, the coherence length from that gap, and the penetration depth from λ and the plasma energy, as means over directions for a crystal without defects.", "The remaining notes are on the crystal's structure and ground state.", "A real form can lie above another if it is made at high pressure or temperature. DFT can also misrank two forms, as r²SCAN puts rutile above anatase, and hcp Co above bcc."], "values": {"electron_phonon_coupling_lambda": 0.74, "lambda_by_the_element_that_moves": {"Au": 0.53, "Zn": 0.21}, "three_lowest_branches_share_of_lambda_percent": 86, "most_strongly_coupled_share_of_the_zone_that_gives_half_of_lambda_percent": 30, "superconducting_temperature_K": 1.4, "superconducting_temperature_at_other_mu_star_K": {"0.10": 1.9, "0.16": 0.99}, "superconducting_temperature_anisotropic_K": 1.6, "superconducting_temperature_by_mcmillans_formula_K": 1.6, "superconducting_temperature_by_allen_and_dynes_formula_K": 1.7, "superconducting_gap_meV": 0.22, "gap_spread_percent": 69, "london_penetration_depth_nm": 27, "coherence_length_nm": 870, "sommerfeld_coefficient_with_phonon_enhancement_mJ_per_K2_per_mol_of_formula_units": 1.9, "states_of_both_spins_at_fermi_level_per_eV_per_atom": 0.23, "plasma_energy_eV": 9.7, "root_mean_square_fermi_speed_1e6_m_per_s": 1.57, "coupling_weighted_logarithmic_mean_phonon_energy_meV": 4.6, "coupling_weighted_root_mean_square_phonon_energy_meV": 8.4, "lambda_times_mean_square_phonon_energy_meV2": 52, "phonon_energy_below_which_half_of_lambda_lies_meV": 4.8, "highest_phonon_energy_meV": 21}, "measured": ["Measured: superconducting temperature 0.4 K (CsCl type)."], "structure": {"cell": {"a": 3.148}, "sites": [["Au", "1a", 0, 0, 0], ["Zn", "1b", 0.5, 0.5, 0.5]], "relaxed_in": "r²SCAN", "starting_structure": "a measured one from the Crystallography Open Database"}, "ground_state": {"method": "r²SCAN", "program": "dft", "energy_above_hull_meV_per_atom": 10, "magnetic_order": "none"}, "notes_on_the_results": {"notes": ["A separate calculation in PBEsol, with spin–orbit coupling, found an imaginary harmonic phonon, of 2.1i meV. So the crystal may distort, or its softest phonons may depend much on the method or the meshes, and these values may be well off.", "The anisotropic transition temperature is from equations that let the gap vary over the Fermi surface, and follow the density of states away from the Fermi level. At a quarter of that temperature, the middle 90% of the states at the Fermi level have gaps of 0.14 to 0.30 meV, a spread of 69% of their mean.", "With an eighth of the points on the mesh for the Fermi surface, λ comes out 1% lower, and the transition within 0.1 K. The full mesh's density of states is within 3% of the converged one. There were 3 runs, in which the phonons' mesh, the k-points and the Fermi surface's mesh stood for supercells of the following widths. At 13, 40 and 98 Å, a calculated phonon was imaginary, at 0.7i meV, and λ was 0.71. At 13, 53 and 98 Å, the softest phonons depended much on their interpolation, and λ was 0.74. The run at 16, 63 and 101 Å gave this result. Since another run had very soft or imaginary phonons, the crystal may be nearly unstable, and the result is rougher than usual. At q = (0.5, 0, 0) and q = (0.5, 0.5, 0) in the reciprocal axes of the cell that is given, where a distortion would double the primitive cell, the phonons are merely interpolated, so an instability there could be missed. Correcting the interpolated phonons on a finer mesh of k-points moves λ by an estimated 20%, so it is rougher than usual.", "The remaining notes are on the crystal's structure and ground state.", "The crystal lies 10 meV per atom above another structure of this formula, one built by analogy with a form of AuBe, in space group P2_13."]}, "run_times": {"this_property": ["r²SCAN single point (2 atoms, 7×7×7 k-mesh): 3 s on 4 vCPUs (AMD EPYC).", "r²SCAN relaxation, 2 runs (2 atoms, 4 steps): 7 s (2,916 k-points) and 10 s (6,912 k-points) on 4 vCPUs (AMD EPYC).", "r²SCAN DFPT electron–phonon coupling with its ground state, Boltzmann resistivity and Eliashberg equations, 2 runs (2 atoms, 54-point q-mesh, 21,296-point fine k- and q-mesh): 3.4 min (1,458 k-points) and 4.0 min (3,456 k-points) on 16 vCPUs (AMD EPYC).", "r²SCAN DFPT electron–phonon coupling with its ground state, Boltzmann resistivity and Eliashberg equations (2 atoms, 20×20×20 k-mesh, 5×5×5 q-mesh, 32×32×32 fine k- and q-mesh): 3.7 min on 60 vCPUs (Intel Xeon).", "Together these used 5.7 vCPU-hours."]}}